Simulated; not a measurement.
{"formula": "La2FeNiGe4", "space_group": "Amm2", "property": "electric field gradients and quadrupole couplings", "method": {"name": "r²SCAN", "program": "our DFT code", "known_error": "In our tests on 74 crystals, none a known magnet or with a U, 83 quadrupole couplings lay typically 10% from the measured ones, but small ones can be far off, and in four salts with nearly degenerate d orbitals Fe's Mössbauer splittings were mostly 1.6 to 3 times too large."}, "notes": ["The gradients are for atoms at rest. Vzz is the tensor's principal value of largest size. A coupling is the size of eQVzz/h, for the isotope's tabulated quadrupole moment Q (Stone, IAEA, INDC(NDS)-0833, 2021). A site's number counts its element's sites in the structure's order.", "The gradient at Ni is less sure than the known error says. In our repeats of gradients over 0.3 × 10²¹ V/m² that passed our other checks, our DFT code's and VASP's sizes differed by over a quarter at 17 of 48 sites of Ni and 12 of 44 of Ir, against 4% of all others.", "The gradients are those of the magnetic state, whose order, uneven filling of the orbitals or slight distortion can give a site a gradient or an asymmetry that the structure's symmetry forbids. Where it makes a site's atoms differ, the largest is given. An NQR line leaves out the hyperfine field of that order, which would split it.", "The remaining notes are on the crystal's structure and ground state.", "r²SCAN puts the magnetic metals Cr, Fe and Co too low in energy beside many of their compounds, so one that has been made can seem unstable, most of all where that element is among its competing phases.", "r²SCAN can give a metal moments that are too large, or that the real one lacks, and can choose the wrong order."], "caution": "Some of these results are doubtful; see the notes after them.", "structure": {"cell": {"a": 4.264, "b": 4.407, "c": 16.881}, "sites": [["La", "2a", 0, 0, 0], ["La", "2b", 0.5, 0, 0.2143], ["Fe", "2a", 0, 0, 0.7911], ["Ni", "2b", 0.5, 0, 0.4234], ["Ge", "2a", 0, 0, 0.3585], ["Ge", "2a", 0, 0, 0.6498], ["Ge", "2b", 0.5, 0, 0.5622], ["Ge", "2b", 0.5, 0, 0.8597]], "relaxed_in": "r²SCAN", "starting_structure": "a calculated one from the Open Quantum Materials Database"}, "values": {"sites": {"La1": {"Vzz_1e21_V_per_m2": -2.9, "asymmetry": 0.38, "Vzz_axis": "along a", "isotope": "139La", "quadrupole_coupling_size_MHz": 14.5, "highest_NQR_line_MHz": 3.05}, "La2": {"Vzz_1e21_V_per_m2": -2.92, "asymmetry": 0.81, "Vzz_axis": "along a", "isotope": "139La", "quadrupole_coupling_size_MHz": 14.6, "highest_NQR_line_MHz": 2.9}, "Fe": {"Vzz_1e21_V_per_m2": 4.74, "asymmetry": 0.57}, "Ni": {"Vzz_1e21_V_per_m2": 2.1, "asymmetry": 0.58, "isotope": "61Ni", "quadrupole_coupling_size_MHz": 8.23, "highest_NQR_line_MHz": 4.34}, "Ge1": {"Vzz_1e21_V_per_m2": -7.44, "asymmetry": 0.01, "isotope": "73Ge", "quadrupole_coupling_size_MHz": 35.3, "highest_NQR_line_MHz": 5.88}, "Ge2": {"Vzz_1e21_V_per_m2": 9.36, "asymmetry": 0.24, "isotope": "73Ge", "quadrupole_coupling_size_MHz": 44.3, "highest_NQR_line_MHz": 7.36}, "Ge3": {"Vzz_1e21_V_per_m2": 10.4, "asymmetry": 0.59, "isotope": "73Ge", "quadrupole_coupling_size_MHz": 49.5, "highest_NQR_line_MHz": 8.01}, "Ge4": {"Vzz_1e21_V_per_m2": -10.3, "asymmetry": 0.72, "isotope": "73Ge", "quadrupole_coupling_size_MHz": 48.6, "highest_NQR_line_MHz": 7.76}}}, "ground_state": {"method": "r²SCAN", "program": "our DFT code", "energy_above_hull_meV_per_atom": 34, "magnetic_order": "antiferromagnetic"}, "notes_on_the_results": {"notes": ["At Fe, Ni, Ge1, Ge2, Ge3 and Ge4, a coarser mesh of k-points may change the gradient by up to a quarter, or by 0.04 × 10²¹ V/m² where it is small.", "Where the asymmetry is near 1, Vzz's sign and axis say little."]}, "run_times": {"this_property": ["Our DFT code, r²SCAN single point with electric field gradients, 2 runs (16 atoms, spin-polarised): 60 s (270 k-points) and 90 s (600 k-points) on 16 vCPUs (AMD EPYC)."]}}